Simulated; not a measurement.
{"formula": "BiZn2SbO6", "space_group": "R3", "property": "dielectric response", "method": {"name": "r²SCAN perturbation theory, at 0 K", "program": "dft", "known_error": "In our tests of r²SCAN on salts of Pb or Bi, without spin–orbit coupling, the static permittivity was typically 17% from the measured one and up to 68% (12 crystals), and no electronic permittivity under 10 was compared with a measurement."}, "notes": ["r²SCAN can greatly overstate the polar distortion of a salt of Pb or Bi, and the frequencies and the static permittivity may then be well off.", "The indices and the reflectance, at normal incidence, hold well below the gap and above the vibrations, and the polarisability is by Clausius and Mossotti's relation. A single permittivity is a mean over directions, and the single index and the reflectance follow from the mean electronic permittivity. The principal indices are listed lowest first, and the birefringence is their spread.", "Tensors have x along a and y in the plane of a and b, and a Born tensor is that of the atom at its site's listed position, with a row for each direction of the field. An element's sites are numbered in the structure's order.", "The listed frequencies are harmonic, at Γ and transverse, with each degenerate set given once. Stability away from Γ wasn't calculated.", "The static permittivity is for a cell that keeps its shape, so it leaves out any part from a piezoelectric strain.", "The remaining notes are on the crystal's structure and ground state.", "With spin–orbit coupling a gap in r²SCAN is usually too narrow, so it needn't be nearer the real one than the gap without."], "structure": {"cell": {"a": 5.329, "c": 16.085}, "sites": [["Bi", "3a", 0, 0, 0], ["Zn", "3a", 0, 0, 0.2034], ["Zn", "3a", 0, 0, 0.79], ["Sb", "3a", 0, 0, 0.5177], ["O", "9b", 0.0012, 0.6907, 0.5876], ["O", "9b", 0.0294, 0.3424, 0.1171]], "relaxed_in": "r²SCAN", "starting_structure": "a calculated one from the Alexandria database"}, "values": {"static_permittivity": 27.7, "electronic_permittivity": 4.59, "ionic_permittivity": 23.1, "refractive_index": 2.14, "principal_refractive_indices": [2.135, 2.135, 2.16], "birefringence": 0.025, "reflectance_below_the_gap": 0.132, "electronic_polarisability_Å3_per_formula_unit": 17.2, "static_permittivity_tensor": [[15.0, 0, 0], [0, 15.0, 0], [0, 0, 53.1]], "electronic_permittivity_tensor": [[4.56, 0, 0], [0, 4.56, 0], [0, 0, 4.67]], "born_charges_e": [{"site": "Bi", "mean": 4.6, "tensor": [[3.98, 0.18, 0], [-0.18, 3.98, 0], [0, 0, 5.85]]}, {"site": "Zn1", "mean": 2.28, "tensor": [[2.46, 0.15, 0], [-0.15, 2.46, 0], [0, 0, 1.91]]}, {"site": "Zn2", "mean": 2.08, "tensor": [[2.4, 0.05, 0], [-0.05, 2.4, 0], [0, 0, 1.46]]}, {"site": "Sb", "mean": 5.04, "tensor": [[5.33, -0.73, 0], [0.73, 5.33, 0], [0, 0, 4.46]]}, {"site": "O1", "mean": -2.35, "tensor": [[-2.77, 0.4, -1.14], [0.23, -2.0, 0.34], [-1.04, 0.33, -2.3]]}, {"site": "O2", "mean": -2.31, "tensor": [[-2.18, 0.02, -0.15], [-0.05, -2.5, -0.75], [-0.06, -0.8, -2.26]]}], "infrared_active_frequencies_cm-1": [58, 105, 109, 144, 146, 192, 252, 276, 312, 340, 416, 453, 483, 490, 537, 576, 594, 671], "permittivity_that_each_adds": [11.6, 2.2, 0.69, 1.87, 0.97, 1.19, 0.01, 0.14, 0.07, 0.59, 2.39, 0.49, 0.21, 0.01, 0.26, 0.21, 0.18, 0.01], "other_optical_frequencies_cm-1": [], "highest_polar_longitudinal_frequency_cm-1": 683}, "ground_state": {"method": "r²SCAN", "program": "dft", "energy_above_hull_meV_per_atom": 60, "magnetic_order": "none"}, "notes_on_the_results": {"notes": ["Of the 23.1 that the ions add to the mean permittivity, 11.6 comes from the vibration at 58 cm⁻¹ (kinetic energy 56% Zn, 22% O and 18% Sb), 2.39 from that at 416 cm⁻¹ (82% O) and 2.20 from that at 105 cm⁻¹ (60% Zn, 16% Sb and 15% Bi). The polar vibrations' mean frequency, weighted by what each adds and taken over inverse squares, is 77 cm⁻¹.", "The lowest optical vibration's kinetic energy is 56% Zn, 22% O and 18% Sb, and the highest one's 100% O.", "The remaining notes are on the crystal's structure and ground state.", "Without spin–orbit coupling, a wide gap in r²SCAN of an oxide of Bi is typically within about 10% of the measured edge of absorption."]}, "run_times": {"this_property": ["r²SCAN DFPT Γ-point phonons, permittivity and Born charges with their ground state (10 atoms, 81 k-points, further k-points of its own for the field's response): 14 s on 16 vCPUs (AMD EPYC).", "r²SCAN DFPT Γ-point phonons with their ground state (10 atoms, 320 k-points): 25 s on 16 vCPUs (AMD EPYC).", "Together these used 10 vCPU-minutes."]}}